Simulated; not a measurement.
{"formula": "GaAl3N4", "space_group": "Cm", "property": "vacancy", "of": {"defect": "Ga vacancy", "charge": 0}, "method": {"name": "r²SCAN supercell, relaxed in a fixed cell", "program": "dft", "known_error": "In 25 pure metals the vacancy's energy was 0.3 eV from the measured one on average and up to 1.1 eV off, and five vacancies other than O's in compounds with a gap were 0.2 to 1.1 eV too low; no alloy or metallic compound was checked, and of magnetic compounds only two oxides, whose O vacancies were 0.3 and 0.9 eV too high."}, "notes": ["It is in a supercell of 96 atoms that repeats every 10.8 Å.", "In the compound the chemical potential of Ga is at most its element's, and wherever it is lower, the vacancy costs less by as much.", "Only the neutral defect was calculated, though in a crystal with a gap a charged one may cost less.", "The remaining notes are on the crystal's structure and ground state.", "The gap in r²SCAN is typically 20 to 30% too narrow, by our tests."], "caution": "Some of these results are doubtful; see the notes after them.", "values": {"formation_energy_with_its_atom_put_in_its_element_eV": 7.53, "the_same_with_no_atom_moved_eV": 7.98, "element_as": "α-Ga (space group Cmce)", "change_of_net_moment_muB": 3.0}, "structure": {"cell": {"a": 11.437, "b": 3.125, "c": 5.41, "beta": 118.23}, "sites": [["Ga", "2a", 0, 0, 0], ["Al", "2a", 0.2479, 0, 0.5825], ["Al", "2a", 0.4992, 0, 0.4999], ["Al", "2a", 0.7503, 0, 0.0836], ["N", "2a", 0.1937, 0, 0.1936], ["N", "2a", 0.4357, 0, 0.7633], ["N", "2a", 0.6886, 0, 0.6899], ["N", "2a", 0.9389, 0, 0.2791]], "relaxed_in": "r²SCAN", "starting_structure": "an ordered model of a disordered alloy, made by putting other elements into a structure from the Materials Project or the Crystallography Open Database and relaxing it with the learned potential PET-OMat"}, "ground_state": {"method": "r²SCAN", "program": "dft", "energy_above_hull_meV_per_atom": 5, "magnetic_order": "none"}, "notes_on_the_results": {"notes": ["Relaxing moves the nearest atoms: 4 N by 0.14 Å outwards.", "The crystal's gap in r²SCAN is 4.10 eV, and the vacancy leaves 3.0 empty states in it, about 1.4 eV above the valence band. Its filled levels lie up to about 0.3 eV above the valence band.", "Many real oxides, nitrides and halides trap a hole on one or two anions beside a cation's vacancy, and a functional without exact exchange tends to spread it. So such a vacancy's empty levels may lie much deeper in the gap, and nothing here shows that it is a shallow acceptor.", "A learned potential (PET-OMat) gave DFT its first guess, and found no other low minimum by pushing the atoms around this vacancy. Four further starting structures for DFT had a new bond between two of the vacancy's anions. Those gave no clearly lower form. Also relaxed: the same site from a starting structure with bonded anions, 2.16 eV higher (its largest move is N's 0.92 Å, its shortest new contact is N–N at 1.40 Å and its highest filled level lies about 1.2 eV above the valence band); the same site from a starting structure with bonded anions, 2.62 eV higher (its largest move is N's 0.99 Å, its shortest new contact is N–N at 1.39 Å and its highest filled level lies about 1.2 eV above the valence band)."]}, "run_times": {"this_property": ["The learned potential PET-OMat, relaxations of a supercell with a vacancy (95 atoms, 1 defect position): 33 s on 16 vCPUs (Intel Xeon).", "r²SCAN relaxation in a fixed cell, 11 runs (9 k-points): from 22 s (96 atoms, 4 steps) to 84 s (95 atoms, spin-polarised, 6 steps) on 16 vCPUs (AMD EPYC), summing to 10 min.", "r²SCAN single point, 15 runs (95 atoms, spin-polarised): from 28 s (9 k-points) to 62 s (20 k-points) on 16 vCPUs (AMD EPYC), summing to 11 min.", "r²SCAN single point, 2 runs (8 atoms): 8 s (108 k-points) and 12 s (240 k-points) on 4 vCPUs (AMD EPYC).", "Together these used 5.8 vCPU-hours.", "Its runs, timed or not, include those on the perfect crystal, but not any shared ones behind its element's energy."]}}